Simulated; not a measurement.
{"molecule": "SiMe(OH)", "what": "The cross section and rate for the ionisation of hydroxo(methyl)silicon by electrons, with its polarisability, in the gas", "formula": "CH4OSi", "ligands": {"Me": "methyl", "OH": "hydroxo"}, "about": "Each species is calculated as one molecule in vacuum, in its lowest form found. Molecules are chosen to fill series, and some have never been made.", "series": ["The ions of MMe(OH), in the gas", "The ions of Si(OH)X, in the gas", "The ions of SiMeX, in the gas", "The ions of SiMeₙ(OH), in the gas", "The ions of SiMe₂₋ₙ(OH)ₙ, in the gas", "The ions of SiMe(OH)ₙ, in the gas"], "method": {"structure": "The lowest form found of the neutral, a singlet, from starts that the learned potential OrbMol-v2 proposed. It was relaxed in ωB97X-D3(BJ), in PySCF.", "cross_section": "The binary-encounter-Bethe (BEB) model of Kim and Rudd (Phys. Rev. A 50, 3954), a formula with no fitted constant, on the binding and kinetic energies of Hartree–Fock orbitals from PySCF 2.15.1. Those are in def2-TZVP. The level with the largest share (96%) of the orbital that ωB97X-D3(BJ)'s ion lacks is moved to ωB97M-V's vertical ionisation energy, as is any that lies above that, and the others keep Hartree–Fock's energies, which are often too deep. The rates depend strongly on those levels, so they're rougher than the peak. It's the total over all the ions that a collision gives, but leaves out excitation followed by autoionisation. Orbitals of like energies are listed together. Atoms beyond Ne have that basis uncontracted, and SBKJC core potentials, after Huo and Kim (Chem. Phys. Lett. 319, 576). Ionisation from those cores is left out.", "on_G₀W₀'s_levels": "The same sum, on ωB97X-D3(BJ)'s orbitals in that basis, with their binding energies from PySCF's G₀W₀ (density-fitted, by analytic continuation), and with no level moved. Each estimates a band of the photoelectron spectrum, without spin–orbit coupling, though beyond about 20 eV a real band often breaks up into satellites. Levels that DFT puts deeper than 40 eV only keep DFT's energies, and are marked so. A level's make-up is Löwdin's, in the free atoms' orbitals.", "dipole_and_polarisability": "ωB97M-V without its VV10 term, in PySCF, with all electrons in x2c-TZVPPall and diffuse functions. The polarisability is the electronic part alone, from the dipole in small static fields."}, "checks_against_measurements": ["On 13 measured peak cross sections of main-group molecules (etchants, CO2 and halides of Si, Ga, Ge and Sn), BEB on Hartree–Fock's levels is off by a mean of 1.54 Å² (20.6%), and it misses the limits that were set beforehand (20% in values, 50% in their differences, and 85% of those with the right sign). Its mean signed error is -9.8%, and its largest is 3.71 Å². Its differences between related molecules are 38% off, and 10 of the 11 that are clearly not zero have the right sign. On those 13, BEB on G₀W₀'s levels is off by 22.7%, and misses the limits too. On 7 more (alcohols, oxides of nitrogen and C2H2), which are too few to judge, the two are off by 12.5% and 20.6%, or 16.1% and 19.5% with a rough value for SiMe4.", "The rates, and the cross sections away from the peak, aren't checked.", "On 240 measured photoelectron bands up to 20 eV, of 50 small closed-shell molecules with no metal (matched in order), G₀W₀ is off by a mean of 0.24 eV (1.6%) and at most 1.0 eV, which passes the limit of 3% that was set beforehand. On 58 measured first bands of closed shells, many with heavy atoms, G₀W₀ is off by a mean of 0.15 eV (1.3%) and at most 0.5 eV, which passes the limit of 3% that was set beforehand. Radicals' aren't checked.", "On 16 measured polarisabilities (of hydrides, halides, three metallocenes and OsO4), ωB97M-V is off by a mean of 0.31 Å³ (3.6%), which passes the limit of 6% that was set beforehand, as do its trends. It had no case like this one, so this counts as unchecked."], "vertical_ionisation_energy_eV": {"ωB97M-V": 8.55, "PBE0-D3(BJ)": 8.41, "r²SCAN-D4": 8.29, "B2GP-PLYP-D3(BJ)": 8.46, "CCSD(T)": 8.64}, "Hartree–Fock_orbitals_[binding_eV,kinetic_eV,electrons]": [[8.6, 20.2, 2, "moved to the ionisation energy"], [13.7, 31.4, 2], [14.1, 50.7, 2], [15.0, 29.4, 4], [16.3, 47.2, 2], [19.8, 44.2, 2], [25.6, 31.7, 2], [36.6, 71.0, 2], [304.7, 435.9, 2], [559.6, 794.4, 2]], "BEB_cross_section_Å²": {"10 eV": 0.37, "12 eV": 0.86, "15 eV": 1.57, "20 eV": 3.35, "30 eV": 5.84, "50 eV": 7.75, "70 eV": 8.1, "100 eV": 7.8, "200 eV": 6.12, "500 eV": 3.56, "1000 eV": 2.15}, "its_peak": {"eV": 70, "Å²": 8.1}, "BEB_rate_coefficient_for_Maxwellian_electrons_m³_per_s": {"kT = 2 eV": {"value": 4.2e-16, "with_the_methods'_highest_and_lowest_ionisation_energies": [4e-16, 5e-16]}, "kT = 3 eV": {"value": 2.5e-15, "with_the_methods'_highest_and_lowest_ionisation_energies": [2.5e-15, 2.9e-15]}, "kT = 5 eV": {"value": 1.3e-14, "with_the_methods'_highest_and_lowest_ionisation_energies": [1.3e-14, 1.4e-14]}, "kT = 10 eV": {"value": 6.1e-14, "with_the_methods'_highest_and_lowest_ionisation_energies": [6.1e-14, 6.4e-14]}}, "on_G₀W₀'s_levels": {"G₀W₀_levels_[binding_eV,kinetic_eV,electrons,make-up]": [[8.7, 23.3, 2, "39% Si 3p, 30% Si 3s"], [12.8, 53.7, 2, "83% O 2p"], [12.9, 36.5, 2, "42% C 2p, 30% O 2p"], [14.0, 35.3, 2, "42% C 2p, 30% H 1s"], [14.3, 26.8, 2, "53% C 2p, 32% H 1s"], [14.9, 37.8, 2, "41% O 2p, 21% C 2p"], [18.4, 43.8, 2, "61% O 2p"], [22.6, 32.3, 2, "50% C 2s, 35% H 1s"], [31.5, 71.4, 2, "72% O 2s"], [278.8, 435.4, 2, "99% C 1s", "DFT's"], [523.2, 793.8, 2, "100% O 1s", "DFT's"]], "BEB_cross_section_Å²": {"10 eV": 0.305, "12 eV": 0.751, "15 eV": 1.65, "20 eV": 3.66, "30 eV": 6.36, "50 eV": 8.41, "70 eV": 8.77, "100 eV": 8.43, "200 eV": 6.6, "500 eV": 3.84, "1000 eV": 2.32}, "its_peak": {"eV": 70, "Å²": 8.77}, "BEB_rate_coefficient_for_Maxwellian_electrons_m³_per_s": {"kT = 2 eV": 3.9e-16, "kT = 3 eV": 2.5e-15, "kT = 5 eV": 1.4e-14, "kT = 10 eV": 6.6e-14}, "agreement": "Its first level, at 8.66 eV, is 1% above ωB97M-V's vertical ionisation energy. Its peak is 8% above that on Hartree–Fock's levels, and its rate at kT = 3 eV is 1% below theirs."}, "in_ωB97M-V": {"dipole_moment_D": 0.41, "mean_polarisability_Å³": 7.65}, "atoms_in_ωB97X-D3(BJ)_Å": "Si 0.000 0.000 0.000; C 1.247 1.322 -0.510; H 1.779 1.685 0.378; H 1.999 0.886 -1.178; H 0.777 2.172 -1.010; O 1.095 -1.066 0.662; H 0.699 -1.867 1.016", "run_times": ["ωB97X-D3(BJ) relaxations of a neutral species, with its vibrations, and its single points in four functionals and with spin–orbit coupling, and its ions at that structure, its Hartree–Fock orbitals and its dipole in small fields, in PySCF (7 atoms): 204 s on 4 vCPUs (AMD EPYC).", "ωB97X-D3(BJ) single points of a neutral and its cation, with the neutral's Hartree–Fock orbitals and G0W0 levels, in PySCF (7 atoms): 14 s on 4 vCPUs (AMD EPYC)."]}